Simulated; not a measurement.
{"material": "A free film of α-PbO₂-type (Pbcn) GeO2 with (110) faces, 4 layers of cations thick, at its crystal's own lattice, with 2 × (HF taken up) on each face of the cell", "series": ["A free film of α-PbO₂-type (Pbcn) GeO2 with (110) faces, 4 layers of cations thick, at its crystal's own lattice, with both faces ended alike. What changes is the ending.", "A free film of a compound in the phase α-PbO₂-type (Pbcn) with (110) faces, 4 layers of cations thick, at its crystal's own lattice, with 2 × (HF taken up) on each face of the cell. What changes is the compound."], "method": "Plane-wave PAW DFT in VASP 6.6.1, with static nuclei and a 600 eV cutoff, on a neutral periodic film of Ge16O32F4H4 with 14 Å of vacuum and a dipole correction. It was cut from the crystal's r²SCAN+rVV10 structure (indexed on a cell of 4.305, 5.324 and 4.773 Å at 90.0°, 90.0° and 90.0°), with a face of 4.773 × 6.847 Å at 90.0°. Energies are on a 3×2 k-mesh that is shifted off Γ. Levels are on a 4×2 one with Γ, which can miss a band's edge, and so are HSE06's energies, as differences from r²SCAN+rVV10's. One-shot HSE06 is HSE06's energy and levels on r²SCAN+rVV10's orbitals, without self-consistency. There is no vibrational energy, substrate or electrode. The learned potential PET-MAD, with an electrostatic term of ours, relaxed 1020 arrangements of a face on 3 cuts of the crystal, with the inside held, and then 76 whole films. It also relaxed 2 starts made from the forms that like films take at another thickness or strain, in a smaller cell or in a like compound. With steps from PET-MAD, r²SCAN+rVV10 relaxed 3 structures, and this is the lowest that keeps the phase. The others ended +0.15 and +0.17 eV from it. No larger cell was searched, and no other phase unless this film or a like one fell into it. Every atom was free, with no symmetry. The other functionals' values are single points on that structure and on its crystal's. By our own marks, a film keeps its phase if at most a twentieth of its middle layers' bonds break, as few are new, and as vectors they lie within 0.35 Å of the crystal's on average. A bond that moves by over 1.2 Å counts as broken.", "known_errors": ["We have no measured energy for this sort of ending.", "The crystals' ionisation energies in HSE06, one-shot or self-consistent, against 9 from photoemission on oxides and GaN: 7% off on average (our mark is 10%), and 3 are too large in size; the changes between them are 71% off (mark 50%), and 24 of 27 go the right way. This missed our marks.", "A search with twice the effort, from another seed, found a lower form, by over 0.02 J/m², in 3 of 34 films with an ending or moved ions that keep their phase. The largest gain was 0.09 J/m², or 8% of their mean surface energy.", "The records give the forms so found, but a film with no such start may have missed as much.", "With hydrogen on the faces, the levels depend on which of several nearly tied arrangements is lowest. In 33 of our first 94 watered films with several forms, those within 0.1 eV of each other differed by over 0.5 eV in the vacuum's step, and by up to 1.9 eV, or 30% of an ionisation energy.", "In PBEsol, Quantum ESPRESSO's energies for each area differ from VASP's by 1.1% on average, in 82 of our bare films.", "On average over the 15 of our bare GeO2 films that had both, one-shot HSE06 differs from self-consistent HSE06 by 0.5% in the energy for each area, +0.01 eV (+0.1%) in the ionisation energy and -0.02 eV (-0.6%) in the gap."], "thickness_at_the_crystal's_density_nm": 1.34, "r²SCAN+rVV10_phase": "Of the 60 bonds that its middle has as cut, it has broken 0, and it has made 0 new. As vectors they lie 0.00 Å from the crystal's. The coordination there is 6.0. So it keeps its phase.", "energies": {"about": "The film's energy over that of its crystal and the gases, for the area of its two faces, so it's their mean. The cell takes up 4 HF, as free molecules at 0 K.", "surface_energy_J_per_m2": {"r²SCAN+rVV10": -0.517, "r²SCAN": -0.657, "PBEsol": -0.656, "LDA": -0.781, "one-shot HSE06": -0.607}, "the_compound's_usual_phase": "rutile (P4₂/mnm)", "the_film's_energy_over_that_phase's_crystal_and_the_gases_meV_per_cation": {"r²SCAN+rVV10": -32.1, "r²SCAN": -58.8, "PBEsol": -69.2, "LDA": -107.8, "one-shot HSE06": -39.7}, "its_own_crystal's_part_of_that_meV_per_cation": {"r²SCAN+rVV10": 99.7, "r²SCAN": 108.8, "PBEsol": 98.0, "LDA": 91.3, "one-shot HSE06": 115.0}, "coverage": "6.12 × (HF taken up) per nm²", "energy_of_the_change_from_the_bare_film_eV": {"for": "each (HF taken up)", "r²SCAN+rVV10": -2.266, "r²SCAN": -2.14, "PBEsol": -1.99, "LDA": -2.361, "one-shot HSE06": -1.938, "methods_agree_on_the_sign": "yes"}}, "r²SCAN+rVV10_stress": {"about": "The film's stress beyond its crystal's, as the mean of its two faces. It's positive where a face would shrink, and x is along the cell's first axis.", "surface_stress_N_per_m": {"xx": -1.57, "yy": -0.04, "xy": 0.0}}, "levels_eV": {"the_top's_vacuum_over_the_bottom's": {"r²SCAN+rVV10": 0.0, "r²SCAN": 0.0, "PBEsol": 0.0, "LDA": 0.0}, "about_the_edges": "Against the vacuum beside each face. The film's own edges are its last filled and first empty levels, wherever in the film they lie. The crystal's edges are those of the bulk, placed by the mean potential at the middle layers' cations, so they leave out surface states and confinement.", "the_film's_own_edges": {"r²SCAN+rVV10": {"top": {"ionisation_energy": 8.75, "electron_affinity": 5.39}, "bottom": {"ionisation_energy": 8.75, "electron_affinity": 5.39}, "gap": 3.36}, "one-shot HSE06": {"top": {"ionisation_energy": 9.61, "electron_affinity": 5.07}, "bottom": {"ionisation_energy": 9.61, "electron_affinity": 5.07}, "gap": 4.54}}, "the_crystal's_edges": {"r²SCAN+rVV10": {"top": {"ionisation_energy": 8.6, "electron_affinity": 5.82}, "bottom": {"ionisation_energy": 8.6, "electron_affinity": 5.82}, "gap": 2.78}, "one-shot HSE06": {"top": {"ionisation_energy": 9.44, "electron_affinity": 5.5}, "bottom": {"ionisation_energy": 9.44, "electron_affinity": 5.5}, "gap": 3.94}}, "change_in_the_crystal's_ionisation_energy_from_the_bare_film_as_the_faces'_mean": {"r²SCAN+rVV10": 0.3, "one-shot HSE06": 0.29, "methods_agree_on_the_sign": "yes"}}, "r²SCAN+rVV10_structure": {"about": "Coordinations are Hoppe's effective ones, with their weighted bond lengths. An anion's charge is Bader's, with its hydrogens'. A face's anions are those down to 1.2 Å under its outer layer of cations.", "space_group_within_0.05_A": "P2_1/c", "its_cut_leaves_two_like_faces": true, "the_crystal": {"coordination": 6.0, "bond_A": 1.89, "bader_charge_e": 2.59, "anions": ["8 O on 3 cations at 1.89 Å, -1.29 e"]}, "layers_of_cations_from_the_top": {"coordination": [5.9, 6.0, 6.0, 5.9], "bond_A": [1.878, 1.89, 1.89, 1.878], "bader_charge_e": [2.6, 2.59, 2.59, 2.6]}, "spacings_between_them_A": [3.346, 3.345, 3.346], "their_changes_from_the_crystal's_percent": [0.0, -0.1, -0.1], "each_face's_anions_and_any_foreign_ones_inside": {"top": ["2 F on 1 cation at 1.77 Å, -0.73 e", "6 O on 3 cations at 1.89 Å, -1.29 e", "2 OH on 2 cations at 1.91 Å, -0.59 e"], "bottom": ["2 F on 1 cation at 1.77 Å, -0.73 e", "6 O on 3 cations at 1.89 Å, -1.29 e", "2 OH on 2 cations at 1.91 Å, -0.59 e"]}, "cell_A": [[4.773, 0.0, 0.0], [0.0, 6.847, 0.0], [0.0, 0.0, 28.3]], "fractional_positions": {"F": "0.1135 0.5134 0.7524; 0.3856 0.0135 0.7524; 0.8860 0.6228 0.2476; 0.6138 0.1228 0.2476", "H": "0.5393 0.7918 0.7406; 0.9599 0.2918 0.7406; 0.0395 0.8444 0.2594; 0.4603 0.3445 0.2594", "O": "0.5753 0.6832 0.7187; 0.9238 0.1832 0.7187; 0.0731 0.8222 0.6925; 0.4259 0.3222 0.6925; 0.5822 0.0024 0.6637; 0.9168 0.5024 0.6637; 0.4195 0.6385 0.6364; 0.0795 0.1385 0.6364; 0.9204 0.7899 0.6000; 0.5787 0.2899 0.6000; 0.4205 0.9263 0.5733; 0.0786 0.4263 0.5733; 0.5790 0.6060 0.5449; 0.9202 0.1060 0.5449; 0.0789 0.7424 0.5183; 0.4203 0.2424 0.5183; 0.9203 0.3942 0.4817; 0.5790 0.8942 0.4817; 0.4203 0.5305 0.4551; 0.0791 0.0305 0.4551; 0.5788 0.2102 0.4266; 0.9207 0.7102 0.4266; 0.4207 0.8465 0.4000; 0.0789 0.3465 0.4000; 0.5798 0.4978 0.3636; 0.9198 0.9978 0.3636; 0.0826 0.6338 0.3363; 0.4171 0.1338 0.3363; 0.5735 0.8141 0.3075; 0.9263 0.3141 0.3075; 0.4242 0.4530 0.2813; 0.0756 0.9530 0.2813", "Ge": "0.2492 0.5673 0.6957; 0.2498 0.0673 0.6957; 0.7504 0.7579 0.6590; 0.7486 0.2578 0.6590; 0.2494 0.6707 0.5777; 0.2496 0.1707 0.5777; 0.7497 0.8616 0.5405; 0.7494 0.3616 0.5405; 0.2498 0.7750 0.4595; 0.2495 0.2750 0.4595; 0.7498 0.4658 0.4223; 0.7497 0.9658 0.4223; 0.2507 0.8784 0.3410; 0.2490 0.3784 0.3410; 0.7502 0.5691 0.3043; 0.7495 0.0690 0.3043"}}, "run_times": ["a crystal's r²SCAN+rVV10 relaxation in VASP, with steps from PET-MAD, 2 runs (6 to 12 atoms): 347 to 884 s each on 16 vCPUs (AMD EPYC).", "a search of the faces with the learned potential PET-MAD, 8 runs (48 to 56 atoms): 96 to 362 s each on 16 vCPUs (AMD EPYC, Intel Xeon).", "a film's r²SCAN+rVV10 relaxation in VASP, with steps from PET-MAD (48 atoms): 706 s on 16 vCPUs (AMD EPYC).", "a film's r²SCAN+rVV10 relaxation in VASP, with steps from PET-MAD, 3 runs (56 atoms): 912 to 1,055 s each on 32 vCPUs (AMD EPYC, Intel Xeon).", "relaxations with the learned potential PET-MAD, 5 runs (48 to 56 atoms): 17 to 27 s each on 8 vCPUs (AMD EPYC, Intel Xeon).", "a film's single points in VASP, in r²SCAN+rVV10, r²SCAN, PBEsol and the LDA, with Bader's charges by critic2 (56 atoms): 1,816 s on 32 vCPUs (AMD EPYC).", "a film's one-shot HSE06 single point in VASP, after one in r²SCAN+rVV10, 2 runs (48 to 56 atoms): 1,148 to 1,262 s each on 16 vCPUs (AMD EPYC).", "a crystal's single points in VASP, in r²SCAN+rVV10, r²SCAN, PBEsol and the LDA, with Bader's charges by critic2, 3 runs (6 to 12 atoms): 267 to 441 s each on 16 vCPUs (AMD EPYC).", "a crystal's one-shot HSE06 single point in VASP, after one in r²SCAN+rVV10, 3 runs (6 to 12 atoms): 287 to 1,395 s each on 16 vCPUs (AMD EPYC, Intel Xeon).", "a film's single points in VASP, in r²SCAN+rVV10, r²SCAN, PBEsol and the LDA, with Bader's charges by critic2 (48 atoms): 1,491 s on 16 vCPUs (AMD EPYC).", "a molecule's r²SCAN+rVV10 relaxation in VASP, and its single points in the other functionals (2 atoms): 496 s on 16 vCPUs (AMD EPYC)."]}